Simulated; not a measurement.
{"formula": "(NH4)4P4S8·2H2O", "space_group": "Pbam", "property": "band gap under pressure", "method": {"name": "r²SCAN+rVV10, from cells of slightly less and more volume with the shape and atoms relaxed, at 0 K", "program": "dft", "known_error": "In our tests of r²SCAN on nine mostly stiff crystals without moments, the gap's dE/d ln V was on average 1.0 eV from the measured one and its dE/dP 7 meV per GPa, though a soft crystal's error per GPa can be many times that."}, "notes": ["Its molecules, chains or layers are only weakly bound to one another, so the modulus, and any slope per GPa, is rough.", "The remaining notes are on the crystal's structure and ground state.", "In a crystal of molecules, the gap in r²SCAN+rVV10 was typically 35 to 45% narrower than by G₀W₀ in our tests."], "caution": "Some of these results are doubtful; see the notes after them.", "structure": {"cell": {"a": 8.143, "b": 14.008, "c": 8.645}, "sites": [["N", "4g", 0.1973, 0.1905, 0], ["N", "4h", 0.1151, 0.8415, 0.5], ["H", "4g", 0.0713, 0.1856, 0], ["H", "4g", 0.2382, 0.2607, 0], ["H", "4h", 0.2399, 0.8312, 0.5], ["H", "4h", 0.0918, 0.9133, 0.5], ["H", "8i", 0.065, 0.8088, 0.4044], ["H", "8i", 0.1843, 0.9105, 0.089], ["H", "8i", 0.2615, 0.655, 0.0967], ["P", "8i", 0.0808, 0.5675, 0.3661], ["O", "4g", 0.1498, 0.8729, 0], ["S", "8i", 0.0426, 0.3233, 0.2769], ["S", "8i", 0.1951, 0.0386, 0.2883]], "relaxed_in": "r²SCAN+rVV10", "starting_structure": "a measured one from the Crystallography Open Database"}, "values": {"gap_slope_with_pressure_meV_per_GPa": -36.5, "gap_slope_with_log_volume_eV": 0.66, "least_direct_gap_slope_with_log_volume_eV": 0.17, "hydrostatic_bulk_modulus_GPa": 18.0}, "ground_state": {"method": "r²SCAN+rVV10", "program": "dft", "energy_above_hull_meV_per_atom": 14, "band_gap_eV": 2.89, "magnetic_order": "none"}, "notes_on_the_results": {"notes": ["With 2% less and more volume (steps of 0.02 in ln V), and the shape and atoms relaxed, the pressure changes by +0.38 and −0.34 GPa, which is a bulk modulus of 18.0 GPa. Each 1% of volume changes a by 0.37%, b by 0.32% and c by 0.32%.", "The r²SCAN+rVV10 gap changes by −13 meV when squeezed and by +13 meV when stretched, so dE/d ln V is 0.66 eV and dE/dP is −36.5 meV per GPa.", "The least direct gap changes by −5 meV when squeezed and by +2 meV when stretched, so its dE/d ln V is 0.17 eV and its dE/dP is −9.7 meV per GPa. The two sides differ, so that slope is rough.", "A small strain leads to a lower energy, so the structure may be unstable, and these results are for it with its symmetry kept.", "A slope of under 1 eV in the volume is within the method's error, so even its sign is unsure."]}, "run_times": {"this_property": ["r²SCAN+rVV10 relaxation in a fixed cell, 8 runs (76 atoms, 48 k-points): from 18 s (2 steps) to 2.2 min (6 steps) on 16 vCPUs, summing to 7.7 min.", "r²SCAN+rVV10 single point with band energies, 3 runs (76 atoms, 12 k-points): from 11 s (bands at 22 k-points) to 33 s (bands at 35 k-points) on 16 vCPUs, summing to 60 s.", "Together these used 2.3 vCPU-hours."]}}